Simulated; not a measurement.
{"formula": "Rb2SrZn2O4", "space_group": "C2/m", "property": "spin–orbit splittings at the band edges", "method": {"name": "r²SCAN with spin–orbit coupling", "program": "dft", "known_error": "In our tests on 11 semiconductors with no atom heavier than tellurium, r²SCAN's split-off energies were typically 5% under the measured ones (in Carrier and Wei, arXiv:cond-mat/0403409), while its gaps are usually too narrow, and its spin splittings have had only one test against measurement (Sakano et al., arXiv:1205.3005)."}, "notes": ["The bands, and so the gap, were made self-consistent with spin–orbit coupling, with no atom moved.", "The crystal has an inversion, which with time reversal keeps every level twofold, so no band's spins are split.", "The remaining notes are on the crystal's structure and ground state.", "The gap of an oxide of Zn, Cd, In or tetravalent Sn in r²SCAN is often half the real one."], "structure": {"cell": {"a": 13.839, "b": 3.567, "c": 6.848, "beta": 111.68}, "sites": [["Rb", "4i", 0.1249, 0, 0.538], ["Sr", "2a", 0, 0, 0], ["Zn", "4i", 0.3278, 0, 0.0326], ["O", "4i", 0.2068, 0, 0.131], ["O", "4i", 0.4683, 0, 0.2218]], "relaxed_in": "r²SCAN", "starting_structure": "a calculated one from the Alexandria database"}, "values": {"r²SCAN_gap_without_the_coupling_eV": 2.3, "r²SCAN_gap_with_the_coupling_eV": 2.29, "valence_top_at": "Γ", "conduction_bottom_at": "Γ", "valence_spin_splitting_meV": 0, "valence_spin_splitting_coefficient_α_eV_Å": 0, "conduction_spin_splitting_meV": 0, "conduction_spin_splitting_coefficient_α_eV_Å": 0}, "ground_state": {"method": "r²SCAN", "program": "dft", "energy_above_hull_meV_per_atom": 33, "magnetic_order": "none"}, "notes_on_the_results": {"notes": ["Without the coupling, neither edge is a threefold level that lies clear of the other bands, so no split-off energy is given."]}, "run_times": {"this_property": ["r²SCAN+SOC single point with band energies (9 atoms, 60 k-points, with a search for the band edges over many further k-points): 12 s on 16 vCPUs (Intel Xeon)."]}}